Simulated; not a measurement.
{"title": "A matched pair for the selective deposition of W: W(CO)₆, with BuSH as the inhibitor, on W(110) and on Si₃N₄", "precursor": "W(CO)₆ [hexacarbonyltungsten]", "inhibitor": "BuSH [butanethiol]", "co-reactant": "H₂ [hydrogen]", "series": ["Selective deposition: each precursor, after BuSH [butanethiol], on two surfaces. The first is bare W(110), and the second is amorphous Si₃N₄ with 4.3 NH₂ and 4.3 NH per nm²"], "method": "Plane-wave PAW DFT, on periodic slabs. Learned potentials quenched any glass and proposed the poses and paths, and r²SCAN+rVV10 refined the lowest, so it gives the structures, bond lengths and charges. The other functionals' energies are single points on those structures, with hybrids only where the slab has a gap. A lower pose or path may exist, and only a few sorts of first reaction were searched. On a layer those were up to three sorts at what is left of the surface, and one attack on the inhibitor.", "known_errors": "Such calculations failed our test of whether they predict a measured selectivity. A kinetic rule, which we fixed beforehand, turned their energies into a call of growth on one surface, on the other, or with no selectivity. It was right for 22 of 50 published cases (44%), where always saying “no selectivity” is right for 25. Of the 25 selective cases it got 6 and had 3 backwards, and it called 9 of the other 25 selective. Where all the functionals agreed it was right for 19 of 38. On 24 further cases it got 11, as does that same guess. This tests the slabs, the energies and that rule together, and says nothing of any one energy's accuracy. The simpler comparisons of rates that are given here weren't tested themselves, and neither they nor the methods' agreement should be read as a forecast of whether or where a film grows. Each surface is one small, ideal patch, which is taken to stay as it is. A rate is that of the most reactive site that was found, however scarce, so a face with few such sites can seem as reactive as one with many. Steps, grain boundaries, dirt, later reactions, the precursor's decomposition in the gas and the growth of nuclei are left out, so a ratio of first steps' rates isn't a film's selectivity. This method's transition states missed our check against measurements: r²SCAN+rVV10 put 18 of 19, mostly of small molecules on silicon and metals, lower against the gas than experiments do, and was off by 0.38 eV on average (76% of their mean size, or 3.7 decades in a rate at 250 °C), and rev-vdW-DF2 by 0.30 eV (59%). A second check judged r²SCAN+rVV10's mean errors by pass marks that we fixed beforehand. Its measurements are mostly of small molecules, and its desorptions mostly of weakly bound ones, near 200 K. The 55 free-energy barriers to desorption from metals were 22% off, mostly too high, which passes, but is no better than guessing one value for all (rev-vdW-DF2 was 30% off, mostly too low, and misses). Without Au and Ag r²SCAN+rVV10's error is 32%, which would miss. The 31 on bare oxides and graphite were 18% off, which passes (rev-vdW-DF2 was 29% off, and misses). The 20 prefactors of desorption were 1.5 decades off, mostly too high, which only just passes, but is no better than guessing one value for all. The 16 free-energy barriers to a first reaction on metals were 26% off, mostly too low, which misses (rev-vdW-DF2 was 26% off, mostly too low, and misses). The 14 free-energy barriers to a layer's decomposition on metals were 51% off, mostly too high, which misses, and is no better than guessing one value for all (rev-vdW-DF2 was 50% off, and misses). The worst was four times too high, in a perfect layer that left its fragments no free site, and 3 more layers gave no value. The 10 chances that a precursor reacts at a collision were 4.2 decades off, too high in 8, which misses, and is no better than guessing one value for all (rev-vdW-DF2 was 4.0 decades off, too high in 8, and misses). About half of those references are our estimates from the dose that saturates a face, whereas the calculation is for its best site. The 12 chances that H₂ or CH₄ reacts at a collision with a metal were 1.6 decades off, too high in 12, which passes (rev-vdW-DF2 was 1.0 decades off, too high in 10, and passes). The 43 full layers' densities were 27% off, which misses. On metals the outcome was right for 42 of 43 molecules that react on heating, and 18 of 27 that leave whole, which misses. Another 5 of its slowest cases hadn't ended. No rate was checked for a precursor of Mo, Ru or Hf, on a native oxide, or for any precursor on a layer. The Si₃N₄ slab isn't in its lowest form. The values here count from the slab as it was prepared, unless they say otherwise.", "definitions": "Energies are electronic ones, in eV, with no zero-point term. A binding energy, a top and a reaction energy count from the surface and the molecule apart, and are negative where they lie lower. A reaction's top is its highest saddle, or what stands in for one, and its products may lie higher still. Its barrier is that top above the whole molecule's bound state, as it's given. No barrier was searched between that state and the gas or a path's start, so the desorption barrier is taken as the binding's size. A reaction's values are those of the site where its path was followed, and its product may lie lower at another. A table of the fastest reaction's rates takes each method's own fastest at each temperature. But on a layer each reaction's way in from the gas was followed too, and gives the top where it's the harder step. A layer's loss counts from the intact layer, with any co-reactant apart. It's that of one of the better-held molecules, so a weaker one may go sooner, and the last ones later. A method that has no value for it is given r²SCAN+rVV10's in the fates. Those and the uptakes are a freshly dosed layer's, before any co-reactant. A star marks what is bound to the surface, and ·H a molecule or ligand that has taken up a hydrogen.", "rates": {"about": "Rates are by transition-state theory, from each named method's energies on r²SCAN+rVV10's structures, with a value for each temperature. The spread is the range of the methods' logarithms. rev-vdW-DF2 and optB88-vdW are close kin, so their agreement shows little. Gases are ideal, with their translation, rigid rotation, symmetry number and spin. Calculated vibrations are r²SCAN+rVV10's harmonic ones, of the whole molecule and of the surface's light atoms that it engages. A small imaginary one counts as real, and any under 50 cm⁻¹ is raised to that. Estimated vibrations come from a rule of ours, which turns a gas's rigid motions into soft vibrations and is fitted to calculated ones, so their prefactors are only typical ones. On 919 calculated states, most of them outside that fit, it misses the free energy's thermal part by 12% on average (about 13-fold in a rate at 280 °C), and by far more with bulky ligands, so it's shifted to match a like calculated state where there is one. For a bulky precursor that is bonded or reacting on an insulator's layer, that shift instead comes from fits of ours to how tightly its structure is held, made on about 4,000 calculated states. With each face left out in turn, they miss those states' thermal part by 5% on average (about threefold in a rate at 250 °C). They're less sure in the most crowded states, and at a top that is no saddle. On a conductor's layer the same fits are used, and are less sure, since they were made on insulators. They're corrected there by half of their mean miss on the clean face, for that precursor or else for others. Every site is taken to cover 0.2 nm², to match the calculated one, to ignore its neighbours and to trap each molecule that strikes it while it's empty. Desorption follows from that by detailed balance. “At once” marks a constant over kT/h, about 10¹³ s⁻¹, where this theory fails and no spread is given. A reaction's rate is how fast an unreacted site is converted for good, if that were its only reaction. A product can fall back until its by-product leaves, or until a further step uses it up, which is assumed to take a second. Only the time that a site spends unreacted is counted, so a rate can exceed that step's. A reaction with no barrier, whose product lies below the bound molecule, is taken straight from the gas, with no wait as that molecule, so its rate is an upper limit. A layer's group that leaves as a molecule counts as lost only once it's in the gas. An H atom that splits off an arriving molecule on a metal is assumed not to return. The rate includes the wait for a molecule, so it can't exceed the collisions, and methods that all reach that limit may still differ on the barrier. Tunnelling, other conformers and a weakly bound molecule's free gliding are left out, so the spread isn't the whole error. These are single steps on an ideal face, and not rates of growth.", "celsius": [150, 250, 350], "pressures_Pa": {"precursor": 10, "inhibitor": 100, "co-reactant": 100}}, "surfaces": {"W(110)": {"is": "bare W(110)", "work_function_eV": {"r²SCAN+rVV10": 4.99}}, "Si₃N₄": {"is": "amorphous Si₃N₄ with 4.3 NH₂ and 4.3 NH per nm²", "note": "This is one patch of 1.2 nm² of one glass, whose sites differ from each other and from other patches'. Its top has tetrahedra that share an edge, which may be unusually reactive.", "slab's_band_edges_from_the_vacuum_eV": {"r²SCAN+rVV10": {"highest_filled": -4.53, "lowest_empty": -0.76}, "HSE06-D3(BJ)": {"highest_filled": -5.15, "lowest_empty": -0.75}}}}, "precursor_on_the_clean_surfaces": {"W(110)": {"cell": "1.13 nm², 64 atoms before the gas, 3×3 k-points and 540 eV", "doubts": ["Some of these results are doubtful; see the notes after them."], "whole_molecule": {"held_by": "9 bonds between its C and the face's W, 4 bonds between its W and the face's W and 5 bonds between its O and the face's W", "shortest_distances_Å": {"its C to the face's W": 2.02, "its W to the face's W": 2.71, "its O to the face's W": 2.1}, "its_most_stretched_bond": "W–C, by 26%", "bader_charge_of_the_bound_molecule_e": -3.45, "binding_energy_eV": {"r²SCAN+rVV10": -5.54, "rev-vdW-DF2": -4.77, "optB88-vdW": -4.42, "spread": "1.12 eV (20%)"}, "vibrations": "calculated", "desorption": {"log10_prefactor_per_second_at_250_C": 19.9, "log10_rate_constant_per_second": {"r²SCAN+rVV10": [-46.7, -33.9, -25.3], "rev-vdW-DF2": [-37.5, -26.5, -19.1], "optB88-vdW": [-33.3, -23.1, -16.2], "spread": [13.4, 10.8, 9.1]}}}, "fastest_reaction_by_r²SCAN+rVV10_at_250_C": {"equation": "W(CO)₆ → W(CO)₅* + CO*", "doubts": ["Some of these results are doubtful; see the notes after them."], "sort": "scission of its W–CO bond", "lengths_at_its_top_Å": {"W–C, parting": 2.61}, "bader_charge_of_the_gas's_atoms_at_its_end_e": -3.91, "reaction_energy_eV": {"r²SCAN+rVV10": -6.15, "rev-vdW-DF2": -5.34, "optB88-vdW": -4.89, "spread": "1.26 eV (20%)"}, "vibrations": "calculated", "log10_prefactor_per_second_at_250_C": 12.1, "notes_on_the_results": {"doubts": ["Another proposed path, which might be lower, came to nothing in DFT.", "Its reaction energy is that of a lower form of the product, to which no way was calculated."]}}, "notes_on_the_results": {"doubts": ["The bound molecule has a bond far longer than in the gas (W–C, by 26%), so it's only loosely called whole."]}}, "Si₃N₄": {"cell": "1.16 nm², 105 atoms before the gas, 1×1 k-points and 540 eV", "whole_molecule": {"held_by": "no bond or hydrogen bond, going by distances", "shortest_distances_Å": {"its O to the face's H": 2.4}, "bader_charge_of_the_bound_molecule_e": -0.04, "binding_energy_eV": {"r²SCAN+rVV10": -0.58, "rev-vdW-DF2": -0.46, "optB88-vdW": -0.68, "HSE06-D3(BJ)": -0.72, "ωB97M-V": -0.63, "spread": "0.26 eV (45%)"}, "vibrations": "calculated", "desorption": {"log10_prefactor_per_second_at_250_C": 16.9, "log10_rate_constant_per_second": {"r²SCAN+rVV10": [11.3, 12.4, 13.1], "rev-vdW-DF2": [12.6, "at once", "at once"], "optB88-vdW": [10.0, 11.4, 12.2], "HSE06-D3(BJ)": [9.6, 11.0, 11.9], "ωB97M-V": [10.6, 11.9, 12.6], "spread": [3.0, null, null]}}}, "fastest_reaction_by_r²SCAN+rVV10_at_250_C": {"equation": "W(CO)₆ → W(CO)₅* + CO", "sort": "loss of its CO to the gas", "lengths_at_its_top_Å": {"W–C, parting": 2.59, "W–N, forming": 2.79}, "reaction_energy_with_the_by_product_in_the_gas_eV": {"r²SCAN+rVV10": 0.05, "rev-vdW-DF2": 0.12, "optB88-vdW": -0.07, "HSE06-D3(BJ)": -0.14, "ωB97M-V": -0.13, "spread": "0.26 eV"}, "desorption_barrier_of_the_by_product_eV": {"r²SCAN+rVV10": 0.32, "rev-vdW-DF2": 0.3, "optB88-vdW": 0.38, "HSE06-D3(BJ)": 0.36, "ωB97M-V": 0.33, "spread": "0.08 eV (25%)"}, "vibrations": "calculated and estimated", "log10_prefactor_per_second_at_250_C": 12.3}, "other_reactions": [{"equation": "W(CO)₆ → WC₆O₆*, with new covalent bonds", "r²SCAN+rVV10": {"reaction_energy_eV": -1.1}}]}}, "inhibitor_on_the_clean_surfaces": {"W(110)": {"cell": "1.13 nm², 64 atoms before the gas, 3×3 k-points and 510 eV", "whole_molecule": {"held_by": "2 bonds between its S and the face's W", "shortest_distances_Å": {"its S to the face's W": 2.42}, "bader_charge_of_the_bound_molecule_e": -0.22, "binding_energy_eV": {"r²SCAN+rVV10": -2.16, "rev-vdW-DF2": -1.87, "optB88-vdW": -1.83, "spread": "0.33 eV (15%)"}, "vibrations": "calculated", "desorption": {"log10_prefactor_per_second_at_250_C": 18.3, "log10_rate_constant_per_second": {"r²SCAN+rVV10": [-6.5, -1.8, 1.4], "rev-vdW-DF2": [-3.0, 1.1, 3.8], "optB88-vdW": [-2.5, 1.5, 4.2], "spread": [4.0, 3.3, 2.8]}}}, "fastest_reaction_by_r²SCAN+rVV10_at_250_C": {"equation": "BuSH → SBu* + H*, by S–H scission", "doubts": ["Some of these results are doubtful; see the notes after them."], "sort": "scission of its S–H bond", "bader_charge_of_the_gas's_atoms_at_its_end_e": -1.09, "vibrations": "calculated", "notes_on_the_results": {"doubts": ["No barrier was found on the path to its product, so its rate is an upper limit."]}}, "other_reactions": [{"equation": "BuSH → C₄H₉* + S* + H*, in which further bonds part too", "doubts": ["Some of these results are doubtful; see the notes after them."], "notes_on_the_results": {"doubts": ["Bonds other than its own changed too, and the energies include that.", "A path with a saddle 0.62 eV lower was passed over, for its poorer product or its other stages.", "Its reaction energy is that of a lower form of the product, to which no way was calculated."]}}]}, "Si₃N₄": {"cell": "1.16 nm², 105 atoms before the gas, 1×1 k-points and 510 eV", "whole_molecule": {"held_by": "1 hydrogen bond between its H and the face's N and 1 hydrogen bond between its S and the face's H", "shortest_distances_Å": {"its H to the face's N": 2.03, "its S to the face's H": 2.5}, "bader_charge_of_the_bound_molecule_e": -0.04, "binding_energy_eV": {"r²SCAN+rVV10": -0.77, "rev-vdW-DF2": -0.71, "optB88-vdW": -0.87, "HSE06-D3(BJ)": -0.88, "ωB97M-V": -0.77, "spread": "0.17 eV (22%)"}, "vibrations": "calculated", "desorption": {"log10_prefactor_per_second_at_250_C": 17.4, "log10_rate_constant_per_second": {"r²SCAN+rVV10": [9.4, 10.9, 11.9], "rev-vdW-DF2": [10.1, 11.5, 12.4], "optB88-vdW": [8.2, 9.9, 11.1], "HSE06-D3(BJ)": [8.0, 9.8, 11.0], "ωB97M-V": [9.4, 10.9, 11.9], "spread": [2.1, 1.7, 1.4]}}}, "fastest_reaction_by_r²SCAN+rVV10_at_250_C": {"equation": "NH₂* + BuSH → SBu* + NH₃", "sort": "condensation of its S–H with the face's N–H group", "lengths_at_its_top_Å": {"S–H, parting": 2.42, "H–N, forming": 1.02, "Si–S, forming": 2.84}, "reaction_energy_with_the_by_product_in_the_gas_eV": {"r²SCAN+rVV10": -0.19, "rev-vdW-DF2": -0.22, "optB88-vdW": -0.29, "HSE06-D3(BJ)": -0.34, "ωB97M-V": -0.2, "spread": "0.15 eV (79%)"}, "the_same_with_the_product_settled_to_a_lower_form_which_the_rates_do_not_use_eV": {"r²SCAN+rVV10": -0.32, "rev-vdW-DF2": -0.33, "optB88-vdW": -0.42, "HSE06-D3(BJ)": -0.46, "ωB97M-V": -0.36, "spread": "0.14 eV (44%)"}, "desorption_barrier_of_the_by_product_eV": {"r²SCAN+rVV10": 0.54, "rev-vdW-DF2": 0.51, "optB88-vdW": 0.57, "HSE06-D3(BJ)": 0.56, "ωB97M-V": 0.55, "spread": "0.06 eV (11%)"}, "vibrations": "calculated", "log10_prefactor_per_second_at_250_C": 11.6}, "other_reactions": [{"equation": "BuSH → SBu* + H*, by S–H scission, opening one of the face's Si–N bonds", "notes_on_the_results": {"doubts": ["At 250 °C its product mostly falls back."]}}]}}, "inhibitor_layers": {"W(110)": {"form": "a layer of C₄H₉S from BuSH, held by S–W bonds (BuSH → C₄H₉S* + ½ H₂)", "molecules_in_the_cell": 9, "molecules_per_nm2": 6.1, "height_Å": 8.1, "bonds_to_the_face": {"S–W": {"for_each_molecule": 2.9, "mean_Å": 2.48}}, "share_of_the_face_hidden_from_above": 0.99, "widest_opening_from_above_Å": 0.4, "widest_opening_with_one_missing_Å": 3.0, "energy_of_adding_the_first_eV": {"r²SCAN+rVV10": -2.84, "rev-vdW-DF2": -2.58, "optB88-vdW": -2.56, "spread": "0.28 eV (10%)"}, "loss_by_heat": {"equation": "C₄H₉S* → C₄H₉* + S*", "doubts": ["Some of these results are doubtful; see the notes after them."], "vibrations": "calculated and estimated", "notes_on_the_results": {"doubts": ["By r²SCAN+rVV10 at 250 °C its product mostly falls back, so its rate of crossing is an upper limit on its decomposing by this path.", "In C₄H₉S* → C₄H₉* + S* nothing was followed to the gas. Its products were reached by no joined path, and may still lie far above their lowest places. So the molecule may decompose nearly as fast as it crosses that top.", "Its reaction energy is that of a lower form of the product, to which no way was calculated.", "The layer is crowded, in that its weakest molecule gains 0.6 eV less than a lone one in r²SCAN+rVV10. Any one molecule's loss can relieve that, so a fast loss may only thin the layer."]}}, "loss_by_H₂": {"equation": "C₄H₉S* + H₂ → BuSH + H*", "doubts": ["Some of these results are doubtful; see the notes after them."], "note": "In r²SCAN+rVV10 its top is crossed far faster than this, and the rate is set by the escape of what leaves.", "reaction_energy_with_the_by_product_in_the_gas_eV": {"rev-vdW-DF2": 2.11, "optB88-vdW": 2.34}, "vibrations": "calculated", "notes_on_the_results": {"doubts": ["Its path passes through a minimum at -1.21 eV in r²SCAN+rVV10, and its rate includes the wait there, with another state's vibrations standing in for that minimum's.", "Another proposed path, which might be lower, came to nothing in DFT.", "A stretch of its way has no located saddle, and a higher one may lie there.", "This is of H₂'s binding. No bound state of the whole molecule was found.", "The layer is crowded, in that its weakest molecule gains 0.6 eV less than a lone one in r²SCAN+rVV10. Any one molecule's loss can relieve that, so a fast loss may only thin the layer."]}}}, "Si₃N₄": {"height_Å": 4.0, "bonds_to_the_face": {"S–Si": {"for_each_molecule": 1.0, "mean_Å": 2.16}}, "share_of_the_face_hidden_from_above": 0.75, "widest_opening_with_one_missing_Å": 5.9, "face's_protons_left_in_the_cell": {"N–H": 9}, "energy_of_adding_the_first_eV": {"r²SCAN+rVV10": -0.42, "rev-vdW-DF2": -0.42, "optB88-vdW": -0.54, "HSE06-D3(BJ)": -0.61, "ωB97M-V": -0.45, "spread": "0.19 eV (45%)"}, "notes_on_the_results": {"doubts": ["By r²SCAN+rVV10 this form wouldn't be taken up in 100 s at 100 Pa and then stay for a second, between 100 and 300 °C, so the layer may not form."]}}}, "precursor_on_a_full_layer": {"W(110)": {"note": "These take the layer as given, though r²SCAN+rVV10 doesn't show it to stay at 150 or 250 or 350 °C.", "cell": "1.48 nm², with 210 atoms in the slab and its layer, 2×2 k-points and a cutoff of 540 eV", "whole_molecule": {"held_by": "no bond or hydrogen bond, going by distances", "shortest_distances_Å": {"its O to an inhibitor's H": 2.72}, "height_of_its_W_above_the_undisturbed_layer's_highest_heavy_atom_Å": 4.2, "bader_charge_of_the_bound_molecule_e": -0.11, "binding_energy_eV": {"r²SCAN+rVV10": -0.33, "rev-vdW-DF2": -0.28, "optB88-vdW": -0.44, "spread": "0.16 eV (48%)"}, "vibrations": "estimated", "desorption": {"log10_rate_constant_per_second": {"r²SCAN+rVV10": ["at once", "at once", "at once"], "rev-vdW-DF2": ["at once", "at once", "at once"], "optB88-vdW": [12.6, "at once", "at once"]}}}, "fastest_reaction_by_r²SCAN+rVV10_at_250_C": {"doubts": ["Its way in between the inhibitors wasn't followed all the way from the gas, and may have a higher point.", "Some of these results are doubtful; see the notes after them."], "sort": "an attack at a lone pair of the inhibitor's S", "lengths_at_its_top_Å": {"W–C, parting": 2.87, "W–S, forming": 2.43}, "reaction_energy_with_the_by_product_in_the_gas_eV": {"r²SCAN+rVV10": 1.29, "rev-vdW-DF2": 1.97, "optB88-vdW": 2.33, "spread": "1.04 eV (81%)"}, "vibrations": "estimated", "log10_prefactor_per_second_at_250_C": 6.5, "notes_on_the_results": {"doubts": ["A constrained structure stands in for its transition state, so its rate is rough.", "Its top is a structure with its bonds held at the far end of the learned potential's path, which was still rising there.", "The path was still rising at its top, so the true one may be higher, unless that rise was only the springs' strain.", "In the learned potential its products didn't keep the equation's bonds while they lay together on the surface, so only their energy apart is given.", "Other bonds changed too, or an inhibitor was pushed up, and the energies include that."]}}}, "Si₃N₄": "It wasn't calculated, since this layer isn't shown to stay at any of these temperatures, by any of the methods."}, "precursor_on_a_layer_with_one_molecule_missing": {"W(110)": {"note": "These take the layer as given, though r²SCAN+rVV10 doesn't show it to stay at 150 or 250 or 350 °C.", "cell": "1.48 nm², with 196 atoms in the slab and its layer, 2×2 k-points and a cutoff of 540 eV", "whole_molecule": {"held_by": "no bond or hydrogen bond, going by distances", "shortest_distances_Å": {"its C to an inhibitor's H": 2.69}, "height_of_its_W_above_the_undisturbed_layer's_highest_heavy_atom_Å": 2.1, "bader_charge_of_the_bound_molecule_e": -0.13, "binding_energy_eV": {"r²SCAN+rVV10": -0.56, "rev-vdW-DF2": -0.46, "optB88-vdW": -0.73, "spread": "0.27 eV (48%)"}, "vibrations": "estimated", "desorption": {"log10_prefactor_per_second_at_250_C": 16.5, "log10_rate_constant_per_second": {"r²SCAN+rVV10": [11.2, 12.2, 12.9], "rev-vdW-DF2": [12.4, "at once", "at once"], "optB88-vdW": [9.2, 10.6, 11.6], "spread": [3.2, null, null]}}}, "notes_on_the_results": {"doubts": ["The search met a form of the layer that lies 0.20 eV below the one that it was given, and its energies count from that."]}}, "Si₃N₄": "It wasn't calculated, since this layer isn't shown to stay at any of these temperatures, by any of the methods."}, "comparison": {"about": "These are calculated steps on ideal slabs, and no forecast of whether or where a film grows, even where the methods agree. A rule that we built on such steps called 22 of 50 published cases of selective deposition rightly (44%), where always saying “no selectivity” gets 25. What follows comes from the same states as the rates above. The precursor's uptake is how often an empty site gains it for at least a second. Where the bound molecule stays that long, every collision is assumed to count, less any that a calculated saddle before that state turns back. Otherwise it's the collisions times the chance of its likeliest reaction that leaves its central atom there. It has a range where a product can fall back or carry that atom off, or where the whole molecule, if it ignored its neighbours, would fill most sites but leaves within a second, as the further step that uses that state up takes a second or no time. Where r²SCAN+rVV10 has a by-product leave within that second, its calculated exit is the further step, and gives no range. By our own criterion the inhibitor stays where a lone molecule takes the layer's form within 100 s at 100 Pa, and then can't return to the gas within a second. A form that loses an H to a metal, or an acidic one to a bare metallic nitride's N or a metal's adsorbed O (whose hop to the metal is assumed), stays instead unless it's over 0.2 eV uphill in free energy, with that H adsorbed or gone as H₂ at 0.1 Pa, and always where we lack the H's energy. The layer is then taken to be complete, unless heat removes one of its molecules, or takes one over the top of a scission on a metal (other than a β hydrogen's), within a second, which may only thin it, and the precursor then has no rate. Nor has it where a form that wouldn't last crosses such a top, or loses one of two fragments other than H, sooner than it returns to the gas. Otherwise, where no form stays the surface is taken to be clean, though a few molecules may still break there, and where only another form does, whose layer wasn't calculated, the precursor has no rate. A layer is full by our own cut-off on what a further molecule gains, and a missing molecule's site is as it was before the inhibitor came. Further bonds, cross-links and reactions of a molecule's leftover ligands are left out, and only a few sorts of loss were searched. A form that has given off a by-product is assumed not to return, though on a hydroxylated oxide it might, by taking a neighbouring OH's proton.", "the_inhibitor's_fate": {"W(110)": {"r²SCAN+rVV10": ["thins or decomposes", "thins or decomposes", "thins or decomposes"], "rev-vdW-DF2": ["thins or decomposes", "thins or decomposes", "thins or decomposes"], "optB88-vdW": ["thins or decomposes", "thins or decomposes", "thins or decomposes"]}, "Si₃N₄": {"r²SCAN+rVV10": ["reacts too slowly to stay", "reacts too slowly to stay", "reacts too slowly to stay"], "rev-vdW-DF2": ["reacts too slowly to stay", "reacts too slowly to stay", "reacts too slowly to stay"], "optB88-vdW": ["reacts too slowly to stay", "reacts too slowly to stay", "reacts too slowly to stay"], "HSE06-D3(BJ)": ["reacts too slowly to stay", "reacts too slowly to stay", "reacts too slowly to stay"], "ωB97M-V": ["reacts too slowly to stay", "reacts too slowly to stay", "reacts too slowly to stay"]}}, "log10_of_the_precursor's_uptake_on_W(110)_over_that_on_Si₃N₄": {"without the inhibitor": {"r²SCAN+rVV10": [14.0, 12.2, 11.0], "rev-vdW-DF2": [14.3, 12.6, 11.8], "optB88-vdW": [12.4, 11.0, 9.9], "spread": [1.9, 1.6, 1.9]}}, "at_250_C": {"without the inhibitor": "By r²SCAN+rVV10, on W(110) the precursor binds by 5.5 eV and stays, and is assumed to be taken up at every collision, which is an upper limit, as any barrier on its way in is left out. On W(110) its bound state already has a bond far longer than in the gas, and so is partly reacted. On Si₃N₄ the precursor is taken up by reacting (W(CO)₆ → W(CO)₅* + CO), at about 10^-8 s⁻¹. Its calculated uptake is at least tenfold faster on W(110) by all 3 methods."}}, "run_times": {"about": "Measured hours of all the calculations that this pair draws on, most of which other records share. A card is a GPU.", "programs": ["dft", "dft", "PET-MAD-S 1.6.0", "simple-dftd3 1.7"], "r²SCAN+rVV10": {"core_hours": 1820.19}, "rev-vdW-DF2": {"core_hours": 237.25}, "optB88-vdW": {"core_hours": 200.68}, "HSE06-D3(BJ)": {"core_hours": 14.87, "card_hours": 0.07}, "ωB97M-V": {"core_hours": 40.28, "card_hours": 0.13}, "searches, and other runs": {"core_hours": 675.5, "card_hours": 0.22}}}